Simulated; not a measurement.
{"material": "HfO2 with Sc on 6.25% of the cation sites and W on 3.12% of the cation sites, stress-free", "wanted": "its permittivity, stiffness and piezoelectric constants", "series": ["Fluorite oxides with 2 Sc on cation sites and 1 W on cation sites, in a cell of 32 formula units, stress-free: the host changes", "HfO2 with 2 X on cation sites and 1 W on cation sites, in a cell of 32 formula units, stress-free: the element X changes", "HfO2 with 2n Sc on cation sites and n W on cation sites, in a cell of 32 formula units, stress-free: the number n changes"], "method": "Plane-wave PAW DFT in our DFT code, at 0 K, in a neutral periodic cell of 32 formula units, Hf29Sc2WO64, with a smooth cutoff centred at 570 eV (510 in HSE06). Structures were searched with the learned potential PET-MAD, and relaxed on the forces of r²SCAN+rVV10. The cations are in one fixed quasi-random arrangement. The search for the tetragonal phase leans against forms in which Hf and Zr lose their eighth bond, so such a form can lie lower. The cell's edges are relaxed and its angles held, but for the monoclinic one. Values in r²SCAN, PBEsol, LDA and HSE06 are each relaxed again in that functional, on its own lattice. Gaps are between the last filled and the first empty level on four k-points that include Γ, after a search for lower electronic states. Optical permittivities and Born charges are by perturbation theory, on k-points that our DFT code refines. The ions' harmonic response, the stiffness and the Berry phases are by finite differences on the k-point (¼, ¼, ¼), and in HSE06 on those four points.", "definitions": "Permittivities are relative and at fixed strain, stiffnesses are at fixed field, and piezoelectric constants are the proper ones. All are those of one domain, with no part from moving walls, hopping defects or a change of phase. Axes 1, 2 and 3 are x, y and z, which lie along or near each cell's a, b and c. In the polar phase a is the long axis, and c points along the polarisation as counted from the fluorite structure. The tetragonal phase has a cell like the fluorite's, and its fourfold axis is that of its largest shift, which is usually a. d33f is along c, with the plane across it clamped. A mean is a third of the trace. The effective polar frequency is that at which one vibration with all the Born charges' strength would give the ions' part of the permittivity. The shifts are means along axis 3, for a field or a strain along it, and linearity is tested only there. Coordinations are Hoppe's effective ones.", "known_errors": ["Mean errors of r²SCAN+rVV10 against measurements at room temperature, with marks that were set beforehand: monoclinic and polar fluorites' static permittivity, 17% on 4 values (mark 25%); bulk yttria-stabilised zirconia's static permittivity, 21% on 4 values (mark 20%) and 44% on 1 change with doping, which misses; doped tetragonal and cubic films' static permittivity, 41% on 6 values (mark 25%), which misses; yttria-stabilised zirconia's optical permittivity, 9% on 1 value (mark 10%).", "For HfO2 and its alloys alone, the sizes were off by these amounts: static permittivity −31 to +145% (8 values).", "For ZrO2 and its alloys alone, the sizes were off by these amounts: static permittivity −11 to +27% (6 values); optical permittivity +9% (1 value).", "Laboratories differ by up to about half on these permittivities. Stiffnesses, piezoelectric constants, strained films and uncompensated vacancies weren't checked against measurements.", "Against denser k-meshes, in one or two doped cells, the semilocal permittivities, stiffnesses and e33 moved by 0.2% at most, and the shears' e by under 2%, but the one k-point splits tetragonal HfO2's two equal principal values by up to 6%.", "In 16 polar cells VASP, along our DFT code's patterns of shifts, differed on average by 2.9% in the ions' part of ε33, 3.7% in e33 and 0.6% in C33.", "In 3 doped hafnias, the standard deviation between two or three quasi-random arrangements was 0 to 2% in the monoclinic phase's mean static permittivity, 1 to 5% in the polar one's, 18 to 39% in the tetragonal one's and 7 to 43% in e33.", "In 5 doped zirconias, the standard deviation between two or three quasi-random arrangements was 0 to 1% in the monoclinic phase's mean static permittivity, 1 to 10% in the polar one's, 2 to 7% in the tetragonal one's and 3 to 32% in e33."], "doubts": ["Some of these results are doubtful; see the notes after them."], "phases": {"polar orthorhombic (Pca2₁)": {"mean_static_permittivity": {"r²SCAN+rVV10": 21.7, "r²SCAN": 22.5, "PBEsol": 23.1, "LDA": 21.8, "HSE06": 21.7}, "static_permittivity_11_22_33": {"r²SCAN+rVV10": [19.2, 23.6, 22.3], "r²SCAN": [19.6, 24.6, 23.2], "PBEsol": [20.4, 25.6, 23.4], "LDA": [19.5, 24.1, 21.8], "HSE06": [18.8, 23.6, 22.7]}, "mean_optical_permittivity": {"r²SCAN+rVV10": 4.81, "r²SCAN": 4.78, "PBEsol": 5.23, "LDA": 5.26, "HSE06": 4.47}, "e33_C_per_m2": {"r²SCAN+rVV10": -1.44, "r²SCAN": -1.37, "PBEsol": -1.39, "LDA": -1.49, "HSE06": -1.4}, "e31_C_per_m2": {"r²SCAN+rVV10": -1.83, "r²SCAN": -2.18, "PBEsol": -1.81, "LDA": -1.45, "HSE06": -2.27}, "e32_C_per_m2": {"r²SCAN+rVV10": -1.53, "r²SCAN": -1.57, "PBEsol": -1.49, "LDA": -1.41, "HSE06": -1.54}, "e15_C_per_m2": {"r²SCAN+rVV10": -0.28, "r²SCAN": -0.35, "PBEsol": -0.28, "LDA": -0.2, "HSE06": -0.38}, "e24_C_per_m2": {"r²SCAN+rVV10": 0.64, "r²SCAN": 0.62, "PBEsol": 0.68, "LDA": 0.71, "HSE06": 0.52}, "d33_pm_per_V": {"r²SCAN+rVV10": -2.1, "r²SCAN": -1.6, "PBEsol": -2.0, "LDA": -2.5, "HSE06": -1.7}, "d31_pm_per_V": {"r²SCAN+rVV10": -3.4, "r²SCAN": -5.0, "PBEsol": -3.6, "LDA": -2.0, "HSE06": -5.5}, "d32_pm_per_V": {"r²SCAN+rVV10": -1.9, "r²SCAN": -1.7, "PBEsol": -1.9, "LDA": -1.8, "HSE06": -1.5}, "d15_pm_per_V": {"r²SCAN+rVV10": -2.9, "r²SCAN": -4.0, "PBEsol": -3.1, "LDA": -2.0, "HSE06": -4.4}, "d24_pm_per_V": {"r²SCAN+rVV10": 6.6, "r²SCAN": 6.6, "PBEsol": 7.6, "LDA": 7.6, "HSE06": 5.4}, "d33f_pm_per_V": {"r²SCAN+rVV10": -3.63, "r²SCAN": -3.42, "PBEsol": -3.64, "LDA": -3.77, "HSE06": -3.47}, "C11_C22_C33_GPa": {"r²SCAN+rVV10": [389, 407, 398], "r²SCAN": [359, 404, 400], "PBEsol": [371, 388, 381], "LDA": [414, 409, 395], "HSE06": [347, 409, 404]}, "C23_C13_C12_GPa": {"r²SCAN+rVV10": [130, 111, 148], "r²SCAN": [128, 100, 135], "PBEsol": [127, 110, 143], "LDA": [137, 129, 165], "HSE06": [127, 94, 130]}, "C44_C55_C66_GPa": {"r²SCAN+rVV10": [96, 95, 137], "r²SCAN": [94, 88, 131], "PBEsol": [89, 88, 128], "LDA": [94, 98, 140], "HSE06": [96, 85, 129]}, "Hill_bulk_and_shear_moduli_GPa": {"r²SCAN+rVV10": [219, 117], "r²SCAN": [209, 114], "PBEsol": [211, 110], "LDA": [231, 117], "HSE06": [206, 114]}, "gap_eV": {"r²SCAN+rVV10": 2.88, "r²SCAN": 2.91, "PBEsol": 2.53, "LDA": 2.5, "HSE06": 4.11}, "lattice_constants_A": {"r²SCAN+rVV10": [5.228, 5.008, 5.039], "r²SCAN": [5.245, 5.021, 5.055], "PBEsol": [5.225, 5.008, 5.037], "LDA": [5.177, 4.968, 4.992], "HSE06": [5.245, 5.024, 5.057]}, "what_explains_them_in_r²SCAN+rVV10": {"volume_per_cation_site_A3": 32.98, "density_g_per_cm3": 10.185, "by_element": {"Sc": {"coordination": 6.5, "bond_A": 2.149, "bader_charge_e": 2.14, "mean_born_charge_e": 4.04, "shift_against_O_pm_per_MV_per_cm": 0.81, "shift_against_O_pm_per_percent_of_strain": -1.27}, "Hf": {"coordination": 6.7, "bond_A": 2.129, "bader_charge_e": 2.73, "mean_born_charge_e": 5.22, "shift_against_O_pm_per_MV_per_cm": 0.69, "shift_against_O_pm_per_percent_of_strain": -1.02}, "W": {"coordination": 6.3, "bond_A": 1.968, "bader_charge_e": 3.14, "mean_born_charge_e": 6.65, "shift_against_O_pm_per_MV_per_cm": 0.63, "shift_against_O_pm_per_percent_of_strain": -0.97}, "O": {"coordination": 3.4, "bond_A": 2.12, "bader_charge_e": -1.35, "mean_born_charge_e": -2.6}}, "largest_shear_stress_that_the_held_shape_leaves_GPa": 0.5, "anions'_mean_polar_shift_A": 0.283, "effective_polar_frequency_per_cm": 309, "ions'_part_of_the_permittivity_33": {"linear": 17.6, "between fields of ±1 MV/cm": 17.6}, "with_the_ions_clamped": {"e33_C_per_m2": 0.62, "C33_GPa": 454}, "ions'_part_of_e33_C_per_m2": {"linear": -2.07, "between strains of ±0.5%": -2.07}}}, "tetragonal (P4₂/nmc)": {"mean_static_permittivity": {"r²SCAN+rVV10": 65.1, "r²SCAN": 30.8, "PBEsol": 73.7, "LDA": 57.8, "HSE06": 28.5}, "static_permittivity's_principal_values": {"r²SCAN+rVV10": [18.3, 78.0, 98.8], "r²SCAN": [17.7, 33.4, 41.2], "PBEsol": [19.7, 83.9, 117.6], "LDA": [19.7, 61.4, 92.2], "HSE06": [17.6, 30.9, 37.2]}, "mean_optical_permittivity": {"r²SCAN+rVV10": 4.81, "r²SCAN": 4.73, "PBEsol": 5.23, "LDA": 5.28, "HSE06": 4.43}, "Hill_bulk_and_shear_moduli_GPa": {"r²SCAN+rVV10": [192, 51]}, "gap_eV": {"r²SCAN+rVV10": 3.2, "r²SCAN": 3.3, "PBEsol": 2.82, "LDA": 2.74, "HSE06": 4.48}, "lattice_constants_A": {"r²SCAN+rVV10": [5.172, 5.048, 5.047], "r²SCAN": [5.218, 5.073, 5.075], "PBEsol": [5.164, 5.045, 5.045], "LDA": [5.098, 5.005, 5.0], "HSE06": [5.213, 5.075, 5.077]}, "share_of_Hf_and_Zr_with_eight_bonds_of_those_that_vacancies_allow": {"r²SCAN+rVV10": 0.97, "r²SCAN": 0.45, "PBEsol": 0.97, "LDA": 1.0, "HSE06": 0.41}, "what_explains_them_in_r²SCAN+rVV10": {"volume_per_cation_site_A3": 32.94, "density_g_per_cm3": 10.2, "by_element": {"Sc": {"coordination": 6.4, "bond_A": 2.156, "bader_charge_e": 2.14, "mean_born_charge_e": 4.03, "shift_against_O_pm_per_MV_per_cm": 9.72}, "Hf": {"coordination": 6.6, "bond_A": 2.136, "bader_charge_e": 2.74, "mean_born_charge_e": 5.29, "shift_against_O_pm_per_MV_per_cm": 3.61}, "W": {"coordination": 4.3, "bond_A": 1.838, "bader_charge_e": 3.09, "mean_born_charge_e": 6.22, "shift_against_O_pm_per_MV_per_cm": 8.14}, "O": {"coordination": 3.2, "bond_A": 2.12, "bader_charge_e": -1.36, "mean_born_charge_e": -2.62}}, "largest_shear_stress_that_the_held_shape_leaves_GPa": 0.3, "anions'_mean_tetragonal_shift_along_a_b_c_A": [0.27, 0.04, 0.03], "effective_polar_frequency_per_cm": 163, "ions'_part_of_the_permittivity_33": {"linear": 80.3, "between fields of ±1 MV/cm": 97.1}}}, "monoclinic (P2₁/c)": {"mean_static_permittivity": {"r²SCAN+rVV10": 17.9, "r²SCAN": 18.2, "PBEsol": 18.8, "LDA": 18.0, "HSE06": 17.6}, "static_permittivity's_principal_values": {"r²SCAN+rVV10": [14.5, 18.6, 20.5], "r²SCAN": [14.8, 18.9, 20.9], "PBEsol": [15.3, 19.5, 21.7], "LDA": [14.5, 18.7, 20.8], "HSE06": [14.5, 18.1, 20.1]}, "mean_optical_permittivity": {"r²SCAN+rVV10": 4.66, "r²SCAN": 4.62, "PBEsol": 5.05, "LDA": 5.09, "HSE06": 4.32}, "Hill_bulk_and_shear_moduli_GPa": {"r²SCAN+rVV10": [186, 102]}, "gap_eV": {"r²SCAN+rVV10": 2.77, "r²SCAN": 2.76, "PBEsol": 2.4, "LDA": 2.39, "HSE06": 3.92}, "lattice_constants_A": {"r²SCAN+rVV10": [5.255, 5.083, 5.175], "r²SCAN": [5.29, 5.106, 5.173], "PBEsol": [5.265, 5.089, 5.168], "LDA": [5.207, 5.04, 5.133], "HSE06": [5.299, 5.119, 5.164]}, "what_explains_them_in_r²SCAN+rVV10": {"angles_deg": [90.0, 90.0, 99.3], "volume_per_cation_site_A3": 34.1, "density_g_per_cm3": 9.851, "by_element": {"Sc": {"coordination": 6.4, "bond_A": 2.142, "bader_charge_e": 2.12, "mean_born_charge_e": 3.96, "shift_against_O_pm_per_MV_per_cm": 0.54}, "Hf": {"coordination": 6.7, "bond_A": 2.124, "bader_charge_e": 2.72, "mean_born_charge_e": 5.16, "shift_against_O_pm_per_MV_per_cm": 0.5}, "W": {"coordination": 6.3, "bond_A": 1.968, "bader_charge_e": 3.14, "mean_born_charge_e": 6.59, "shift_against_O_pm_per_MV_per_cm": 0.51}, "O": {"coordination": 3.4, "bond_A": 2.119, "bader_charge_e": -1.35, "mean_born_charge_e": -2.56}}, "largest_shear_stress_that_the_held_shape_leaves_GPa": 0.4, "effective_polar_frequency_per_cm": 344, "ions'_part_of_the_permittivity_33": {"linear": 13.9, "between fields of ±1 MV/cm": 13.9}}}}, "changes": {"from": "HfO2, stress-free", "the polar phase's mean static permittivity": {"r²SCAN+rVV10": 0.8, "r²SCAN": 0.9, "PBEsol": 0.8, "LDA": 0.7, "HSE06": 0.9, "methods_agree_on_the_sign": "yes"}, "the polar phase's e33, in C/m²": {"r²SCAN+rVV10": -0.04, "r²SCAN": -0.1, "PBEsol": -0.05, "LDA": -0.02, "HSE06": -0.1, "methods_agree_on_the_sign": "yes"}, "the polar phase's d33 with its plane clamped, in pm/V": {"r²SCAN+rVV10": -0.21, "r²SCAN": -0.32, "PBEsol": -0.22, "LDA": -0.13, "HSE06": -0.36, "methods_agree_on_the_sign": "yes"}, "the tetragonal phase's mean static permittivity": {"r²SCAN+rVV10": -14.5, "r²SCAN": -91.3, "PBEsol": -11.7, "LDA": 1.6, "HSE06": -52.8, "methods_agree_on_the_sign": "no"}, "the monoclinic phase's mean static permittivity": {"r²SCAN+rVV10": 0.6, "r²SCAN": 0.6, "PBEsol": 0.6, "LDA": 0.5, "HSE06": 0.6, "methods_agree_on_the_sign": "yes"}}, "r²SCAN+rVV10_structure_of_the_polar_phase": {"cell_A": [[10.456, 0.0, 0.0], [0.0, 10.017, 0.0], [0.0, 0.0, 10.078]], "fractional_positions": {"Sc": "0.9843 0.9918 0.0000; 0.4803 0.4967 0.4943", "Hf": "0.9829 0.9906 0.5010; 0.0170 0.7608 0.7511; 0.0150 0.7609 0.2506; 0.9847 0.4909 0.0010; 0.9870 0.4906 0.4995; 0.0193 0.2539 0.7476; 0.0178 0.2562 0.2480; 0.7677 0.9897 0.7526; 0.7676 0.9916 0.2504; 0.7375 0.7620 0.0069; 0.7309 0.7588 0.5005; 0.7653 0.4905 0.2508; 0.7309 0.2535 0.0033; 0.7356 0.2583 0.4978; 0.4844 0.9898 0.9984; 0.4837 0.9943 0.4992; 0.5117 0.7581 0.7435; 0.5156 0.7592 0.2500; 0.4821 0.4926 0.0020; 0.5153 0.2590 0.7501; 0.5152 0.2622 0.2536; 0.2653 0.9902 0.7509; 0.2655 0.9910 0.2485; 0.2318 0.7603 0.9997; 0.2328 0.7581 0.4988; 0.2689 0.4904 0.7483; 0.2664 0.4916 0.2500; 0.2321 0.2574 0.0011; 0.2376 0.2605 0.4995", "W": "0.7676 0.4883 0.7511", "O": "0.8664 0.8473 0.8735; 0.8812 0.8534 0.6254; 0.8671 0.8557 0.3770; 0.8788 0.8515 0.1278; 0.9288 0.5802 0.8089; 0.8108 0.5839 0.5825; 0.9309 0.5910 0.3235; 0.8160 0.5877 0.0673; 0.8555 0.3618 0.8686; 0.8851 0.3589 0.6284; 0.8685 0.3550 0.3752; 0.8829 0.3539 0.1219; 0.9316 0.0909 0.8174; 0.8159 0.0900 0.5709; 0.9335 0.0901 0.3217; 0.8151 0.0894 0.0719; 0.6181 0.8826 0.8739; 0.6328 0.8980 0.6250; 0.6174 0.8948 0.3760; 0.6319 0.8978 0.1252; 0.6909 0.6413 0.8099; 0.5660 0.6640 0.5676; 0.6845 0.6613 0.3183; 0.5685 0.6613 0.0667; 0.6220 0.4018 0.8720; 0.6492 0.3959 0.6357; 0.6193 0.3958 0.3787; 0.6312 0.3947 0.1256; 0.6810 0.1575 0.8233; 0.5658 0.1661 0.5680; 0.6835 0.1612 0.3192; 0.5634 0.1619 0.0685; 0.3662 0.8538 0.8736; 0.3824 0.8565 0.6243; 0.3666 0.8555 0.3747; 0.3840 0.8542 0.1235; 0.4360 0.5903 0.8203; 0.3142 0.5930 0.5726; 0.4320 0.5907 0.3124; 0.3151 0.5890 0.0665; 0.3693 0.3544 0.8759; 0.3857 0.3552 0.6255; 0.3665 0.3553 0.3735; 0.3813 0.3540 0.1252; 0.4360 0.0872 0.8162; 0.3154 0.0888 0.5680; 0.4347 0.0897 0.3185; 0.3166 0.0867 0.0657; 0.1183 0.8947 0.8744; 0.1314 0.8941 0.6258; 0.1162 0.8967 0.3757; 0.1345 0.8906 0.1277; 0.1792 0.6563 0.8201; 0.0620 0.6621 0.5678; 0.1816 0.6602 0.3197; 0.0629 0.6600 0.0678; 0.1132 0.3917 0.8746; 0.1353 0.3956 0.6240; 0.1172 0.3950 0.3747; 0.1317 0.3978 0.1243; 0.1866 0.1616 0.8170; 0.0665 0.1617 0.5681; 0.1854 0.1613 0.3179; 0.0682 0.1611 0.0704"}}, "notes_on_the_results": {"doubts": ["In r²SCAN and HSE06 the tetragonal cell has distorted with the cell's own period, and only 41 to 45% of the Hf and Zr that could have eight bonds keep them. That can halve its permittivity. The other methods are in a less distorted form.", "The tetragonal phase's ions don't respond linearly to fields of ±1 MV/cm in r²SCAN+rVV10, so its linear values may hold only for much smaller ones.", "The methods disagree widely on the tetragonal phase's mean static permittivity: from 28.5 to 73.7."]}, "run_times": ["one phase's search with PET-MAD, and its r²SCAN+rVV10 relaxations in our DFT code, 6 runs (96 atoms): 181 to 1,402 s each on 8 vCPUs (AMD EPYC, Intel Xeon).", "r²SCAN+rVV10 relaxations and responses to fields and strains, for 3 phases, in our DFT code (96 atoms): 4,393 s on 16 vCPUs (AMD EPYC).", "the phases relaxed again in r²SCAN, in our DFT code, with steps from PET-MAD (96 atoms): 430 s on 8 vCPUs (Intel Xeon).", "r²SCAN relaxations and responses to fields and strains, for 3 phases, in our DFT code (96 atoms): 3,169 s on 16 vCPUs (AMD EPYC).", "the phases relaxed again in PBEsol, in our DFT code, with steps from PET-MAD (96 atoms): 104 s on 8 vCPUs (AMD EPYC).", "PBEsol relaxations and responses to fields and strains, for 3 phases, in our DFT code (96 atoms): 2,171 s on 16 vCPUs (AMD EPYC).", "the phases relaxed again in LDA, in our DFT code, with steps from PET-MAD (96 atoms): 192 s on 8 vCPUs (Intel Xeon).", "LDA relaxations and responses to fields and strains, for 3 phases, in our DFT code (96 atoms): 1,397 s on 16 vCPUs (AMD EPYC).", "HSE06 relaxations and responses to fields and strains, for 3 phases, in our DFT code (96 atoms): 515 s on one H100."]}